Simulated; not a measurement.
{"formula": "MgHf2Zr6", "space_group": "P-6m2", "property": "orbital make-up of the electronic states", "method": {"name": "r²SCAN, with Löwdin's projections of the states", "program": "our DFT code", "known_error": "In our tests on 61 crystals, our DFT code and VASP agreed within 0.05 eV on a centre and 1 point on a share nine times in ten, but another choice of orbitals often changes a share by 10 to 60% of itself, and typically moves a centre by 0.1 eV, or by 0.3 for an early metal's d and 0.7 for a metal's p."}, "notes": ["Our DFT code projects the states on free atoms' orbitals, made orthogonal by Löwdin's method, and our own script averages over energy, so counts and shares are approximate.", "A shell's centre is the mean energy of the middle 80% of its filled states, over all its element's atoms, and its marks are the means around their 10% and 90% points. Its count includes its share of the bonds, so a formally empty shell has one too.", "Energies are from the Fermi level, and states are counted down to −17 eV. A shell may have gaps between its marks, so its centre is a mean and needn't be a level. Weight in a distant band can pull a mark far out, and the centre too.", "Densities of states are of both spins, and are converged to about 5%, except beside narrow peaks and in dips. Those at the Fermi level are averaged over about 0.1 eV, so beside a steep edge they take in its tail.", "The rest of the states lies in shells that aren't named, such as most elements' outer s, or in no orbital, as between the atoms. Most metals' empty p shells aren't projected on, so their neighbours' counts and shares take in part of that weight.", "These states are calculated without spin–orbit coupling, which would split Hf 5d."], "values": {"filled_shells": {"Hf 5d": {"electrons_per_atom": 3.0, "centre_eV": -1.69, "lower_mark_eV": -3.1, "upper_mark_eV": -0.5}, "Zr 4d": {"electrons_per_atom": 3.1, "centre_eV": -1.5, "lower_mark_eV": -2.9, "upper_mark_eV": -0.4}}, "states_at_the_fermi_level_per_eV_per_atom": 0.98, "mean_states_per_eV_per_atom_in_ranges_from_the_fermi_level": {"−1.5 to 0 eV": 1.08, "−0.3 to 0 eV": 0.84, "0 to 0.3 eV": 1.19, "0 to 1.5 eV": 1.3}, "shares_at_the_fermi_level_percent": {"Zr 4d": 70, "Hf 5d": 15, "the rest": 15}, "states_at_the_fermi_level_per_eV_per_atom_of_its_element": {"Hf 5d": 0.67, "Zr 4d": 1.03}}, "structure": {"cell": {"a": 3.206, "c": 23.583}, "sites": [["Mg", "1a", 0, 0, 0], ["Hf", "2h", "1/3", "2/3", 0.3328], ["Zr", "2g", 0, 0, 0.2221], ["Zr", "2g", 0, 0, 0.4371], ["Zr", "2h", "1/3", "2/3", 0.1146]], "relaxed_in": "r²SCAN", "starting_structure": "a calculated one from the Alexandria database"}, "ground_state": {"method": "r²SCAN", "program": "our DFT code", "energy_above_hull_meV_per_atom": 99, "magnetic_order": "none"}, "notes_on_the_results": {"notes": ["Within 1.5 eV of the Fermi level the density of states, per eV and atom and averaged over about 0.1 eV, is highest (1.43) at +0.75 eV. Within 1.5 eV of the Fermi level it is lowest (0.70) at −0.40 eV."]}, "run_times": {"this_property": ["Our DFT code, r²SCAN single point with density of states (9 atoms, 507 k-points, 1,728-point k-mesh for the density of states): 19 s on 16 vCPUs (AMD EPYC)."]}}